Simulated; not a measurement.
{"formula": "AgCuIn2Se4", "space_group": "I-4", "property": "Seebeck coefficient against doping and temperature", "of": {"carriers": "electrons"}, "method": {"name": "Boltzmann equation at a constant relaxation time, on HSE06's bands with spin–orbit coupling, as our own script fitted them to its levels and r²SCAN's", "program": "The DFT code and BoltzTraP2 26.3.1", "known_error": "In our tests on five undoped semimetals at 300 K, it had the wrong sign in two, and missed the measured coefficients by 8 to 79 μV/K, while it gave another, Fe₂VAl, a false gap of about 1 eV. In later tests with the DFT code on ScAs and WSi₂, whose bands overlap by over 1 eV, it had the right signs, and missed their small coefficients by up to 7 μV/K. In our tests on 16 doped crystals with gaps under 1 eV in r²SCAN, it missed 66 measured coefficients by 20 μV/K in the median, and nine in ten by under 70."}, "notes": ["BoltzTraP2 interpolated the bands from 198 k-points that symmetry leaves distinct, and misses further points near the edges by about 1 meV.", "Each mass is that of one parabolic band with as many electrons and the same conductivity or Seebeck coefficient. Those are of the electrons alone, and count the undoped crystal's own among them.", "The values without an axis are for grains of all orientations side by side.", "While one sign of carrier conducts, the coefficient depends on how the relaxation time changes with energy, and not on its length. The second set of values has scattering in proportion to the density of states, which in doped crystals missed measurements by more, nearly always falling short, and sometimes had the wrong sign.", "The highest power factor is sought among the dopings of 10¹⁷ to 10²¹ per cm³ that give the coefficient the carriers' own sign, and leave the Fermi level within 0.5 eV of the gap.", "Doping only moves the Fermi level in the static crystal's bands, which is crude at 10²¹ per cm³. Phonon drag and polarons are left out, and whether the crystal can be so doped or so heated isn't calculated.", "The remaining notes are on the crystal's structure and ground state.", "r²SCAN+rVV10 puts Cu's and Ag's filled d levels too high, so such a compound's gap is typically 0.6 to 1.1 eV too narrow, and can close."], "caution": "Some of these results are doubtful; see the notes after them.", "structure": {"cell": {"a": 5.911, "c": 11.831}, "sites": [["Ag", "2a", 0, 0, 0], ["Cu", "2c", 0, 0.5, 0.25], ["In", "2b", 0, 0, 0.5], ["In", "2d", 0, 0.5, 0.75], ["Se", "8g", 0.2338, 0.263, 0.3678]], "relaxed_in": "r²SCAN+rVV10", "starting_structure": "a calculated one from the Materials Project"}, "values": {"net_doping_per_cm3": [1e+18, 1e+19, 1e+20, 1e+21], "seebeck_coefficient_microvolt_per_K": {"300 K": [-191, -62, null, null], "600 K": [-281, -118, null, null], "900 K": [-332, -164, null, null]}, "seebeck_coefficient_with_scattering_by_density_of_states_microvolt_per_K": {"300 K": [-138, -27, null, null], "600 K": [-218, -62, null, null], "900 K": [-268, -97, null, null]}, "seebeck_coefficient_by_axis_microvolt_per_K": {"a": {"300 K": [-190, -62, null, null], "600 K": [-281, -118, null, null], "900 K": [-332, -164, null, null]}, "c": {"300 K": [-191, -62, null, null], "600 K": [-282, -118, null, null], "900 K": [-331, -164, null, null]}}, "conductivity_over_relaxation_time_1e18_per_ohm_m_s": {"300 K": [0.29, 2.3, null, null], "600 K": [0.25, 2.2, null, null], "900 K": [0.23, 2.0, null, null]}, "conductivity_over_relaxation_time_by_axis_1e18_per_ohm_m_s": {"a": {"300 K": [0.29, 2.4, null, null], "600 K": [0.26, 2.2, null, null], "900 K": [0.24, 2.1, null, null]}, "c": {"300 K": [0.28, 2.3, null, null], "600 K": [0.25, 2.1, null, null], "900 K": [0.23, 2.0, null, null]}}, "undoped_seebeck_coefficient_microvolt_per_K": {"600 K": -490, "900 K": -315}, "undoped_seebeck_coefficient_with_scattering_by_density_of_states_microvolt_per_K": {"600 K": -625, "900 K": -404}, "undoped_seebeck_coefficient_by_axis_microvolt_per_K": {"a": {"600 K": -496, "900 K": -320}, "c": {"600 K": -478, "900 K": -304}}, "undoped_conductivity_over_relaxation_time_1e18_per_ohm_m_s": {"600 K": 0.0023, "900 K": 0.052}, "undoped_conductivity_over_relaxation_time_by_axis_1e18_per_ohm_m_s": {"a": {"600 K": 0.0023, "900 K": 0.052}, "c": {"600 K": 0.0022, "900 K": 0.05}}, "undoped_carriers_of_each_sign_per_cm3": {"600 K": 7800000000000000.0, "900 K": 2e+17}, "fermi_level_above_the_conduction_band_bottom_eV": {"300 K": [0.02, 0.16, null, null], "600 K": [-0.03, 0.15, null, null], "900 K": [-0.1, 0.11, null, null]}, "conductivity_mass_in_electron_masses": {"300 K": [0.099, 0.12, null, null], "600 K": [0.11, 0.13, null, null], "900 K": [0.13, 0.14, null, null]}, "seebeck_mass_in_electron_masses": {"300 K": [0.089, 0.098, null, null], "600 K": [0.094, 0.1, null, null], "900 K": [0.1, 0.11, null, null]}, "highest_power_factor_over_relaxation_time_1e10_W_per_m_K2_s": {"300 K": 1.1, "600 K": 3.1, "900 K": 5.6}, "doping_at_that_power_factor_per_cm3": {"300 K": 2e+18, "600 K": 7e+18, "900 K": 2e+19}, "seebeck_coefficient_at_that_power_factor_microvolt_per_K": {"300 K": -135, "600 K": -136, "900 K": -132}, "gap_of_these_bands_eV": 0.77}, "ground_state": {"method": "r²SCAN+rVV10", "program": "dft", "energy_above_hull_meV_per_atom": 4, "magnetic_order": "none"}, "notes_on_the_results": {"notes": ["The bands are r²SCAN's, corrected by a fit to HSE06's own levels at 49 k-points. Near the edges the fit misses a point that is left out of it by about 8 meV, on average.", "The bands have a gap of 0.77 eV, against a gap of 0.11 eV in r²SCAN with spin–orbit coupling. HSE06 was made self-consistent on a thin k-mesh, which can widen a narrow gap by about 0.05 eV.", "Within 0.3 eV of their bottom, the conduction bands have minima at Γ (one valley). Near the valence band's top the fit misses one of HSE06's own levels by 26 meV.", "The undoped values hang on the gap, and the coefficient above all on the assumption that electrons and holes have the same relaxation time. At 600 K they hold only for a perfect crystal, since a real one's defects can outnumber so few carriers. At 300 K the gap is too wide for the sums to give them.", "A null Seebeck coefficient at one doping is where the Fermi level would lie over 0.5 eV beyond the gap, which wasn't calculated."]}, "run_times": {"this_property": ["r²SCAN single point, 2 runs (8 atoms): 13 s (4×4×4 k-mesh) and 23 s (200 k-points) on 4 vCPUs (AMD EPYC).", "r²SCAN single point with band energies, 3 runs (8 atoms, 128 k-points): from 14 s (bands at 3 k-points) to 33 s (bands at 97 k-points) on 4 vCPUs (AMD EPYC), summing to 66 s.", "r²SCAN+SOC single point with band energies, 7 runs (8 atoms, 5×5×5 k-mesh): from 15 s (bands at 5 k-points) to 47 s (bands at 88 k-points) on 16 vCPUs (AMD EPYC), summing to 2.9 min.", "Gaussian-process model of a hybrid's correction to the bands, 4 runs: 1 to 2 s each on 4 vCPUs, summing to 5 s.", "HSE06+SOC single point with band energies, 3 runs (8 atoms, 16 k-points, light settings): from 3.9 min to 4.5 min (both of those: bands at 13 k-points) on 16 vCPUs (AMD EPYC), summing to 13 min.", "BoltzTraP2, band interpolation and Boltzmann transport (8 atoms, 10 bands, 198 irreducible k-points): 16 s on 4 vCPUs (Intel Xeon).", "BoltzTraP2, band interpolation and search for valleys (8 atoms, 10 bands, 198 irreducible k-points): 15 s on 4 vCPUs (Intel Xeon).", "Together these used 4.3 vCPU-hours."]}}